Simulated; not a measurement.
{"formula": "Ta6Nb2Au", "space_group": "C2/m", "property": "Mössbauer parameters", "of": {"nucleus": "197Au"}, "method": {"name": "r²SCAN", "program": "dft", "known_error": "Those of linear gold(I) were 11 to 38% too small, and those of square-planar gold(III) up to 1.9 mm/s off, most of all where the measured one is near zero."}, "notes": ["Spin–orbit coupling is left out, which can move the gradients at and beside Ta and Au. In our tests it moved some heavy elements' by next to nothing, and Bi's in Bi₂Se₃ by over half.", "The line was fitted to shifts from −1.47 to +2.45 mm/s, so one outside that range may be further off."], "values": {"sites": {"Au": {"isomer_shift_mm_per_s": null, "quadrupole_splitting_mm_per_s": 0.42, "Vzz_1e21_V_per_m2": 3.94, "asymmetry": 0.01, "Vzz_axis": "at 31° to its shortest bond (to Ta)"}}}, "structure": {"cell": {"a": 13.487, "b": 4.673, "c": 5.465, "beta": 110.93}, "sites": [["Ta", "4i", 0.2256, 0, 0.1108], ["Ta", "4i", 0.335, 0, 0.6657], ["Ta", "4i", 0.4433, 0, 0.2313], ["Nb", "4i", 0.1135, 0, 0.5593], ["Au", "2a", 0, 0, 0]], "relaxed_in": "r²SCAN", "starting_structure": "a calculated one from the Alexandria database"}, "ground_state": {"method": "r²SCAN", "program": "dft", "energy_above_hull_meV_per_atom": 46, "magnetic_order": "none"}, "notes_on_the_results": {"notes": ["The parameters are for atoms at rest. Velocities are for the γ ray of 77.3 keV. The splitting has the sign of eQVzz, for the ground level's tabulated quadrupole moment Q of +547 mb (Stone, IAEA, INDC(NDS)-0833, 2021).", "At Au the isomer shift comes out as +4.22 mm/s.", "By Löwdin's projections in the DFT code, Au's d orbitals hold 9.39 electrons, and dxy + dx²−y² − (dxz + dyz)/2 − dz² is +0.01, with z along the axis of Vzz. These counts move charge from anions to cations, so they compare only between sites with like neighbours, and to about 0.03 electron. A positive imbalance makes Vzz more positive, but uneven p orbitals, which aren't counted, often outweigh it.", "The isomer shift is against a source in Pt, from the density at the nucleus by a straight line that is fitted to the measured shifts of 12 sites. It misses those by nearly a fifth of their range, so the shift isn't given as a value."]}, "run_times": {"this_property": ["r²SCAN single point with electric field gradients (9 atoms, 2,700 k-points): 54 s on 16 vCPUs (AMD EPYC).", "r²SCAN single point with electric field gradients on a coarser k-mesh as a check (9 atoms, 1,296 k-points): 5.6 min on 4 vCPUs (Intel Xeon).", "r²SCAN single point (9 atoms, 576 k-points): 13 s on 16 vCPUs (AMD EPYC).", "Together these used 40 vCPU-minutes."]}}